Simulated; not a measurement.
{"formula": "ZnGa2GeN4", "space_group": "I-42m", "property": "point defect", "of": {"defect": "Ge on Ga's site"}, "method": {"name": "HSE06 supercell at one k-point, with the atoms held where r²SCAN left them after a search in PBEsol, and corrected for its size", "program": "VASP 6.6.1, with our DFT code for the band gap and the permittivities, and pydefect 0.10.1 for the correction", "known_error": "This sort of defect wasn't checked systematically, but donors' levels deeper than 0.1 eV were 0.3 eV from measured ones on average, and anion vacancies' 0.5 eV."}, "notes": ["Charges from +1 to −1 were calculated, in a supercell of 80 atoms whose images lie 10.0 Å apart. There, at one mean-value k-point, away from Γ, VASP relaxed nine defect structures with PBEsol, and then, with r²SCAN, the best at each charge that the defect held. A relaxation stops, often at its first step in the second functional, once it is predicted to gain under 4 meV more in the first or 8 meV in the second, and that gain is counted. One that runs out of steps may have up to 50 meV left. The size correction (after Kumagai and Oba) uses a static permittivity of 9.9 to 10.1 by axis.", "Only the nearest neighbours are listed, so longer bonds may be left out.", "The remaining notes are on the crystal's structure and ground state.", "The gap in r²SCAN is typically 20 to 30% too narrow, by our tests."], "caution": "Some of these results are doubtful; see the notes after them.", "values": {"host_band_gap_eV": 2.99, "stable_charges": [1, 0], "transition_levels": [{"charges": "+1/0", "above_valence_band_eV": 2.96, "below_conduction_band_eV": 0.03, "kind": "shallow donor"}]}, "structure": {"cell": {"a": 4.524, "c": 8.867}, "sites": [["Zn", "2a", 0, 0, 0], ["Ga", "4d", 0, 0.5, 0.25], ["Ge", "2b", 0, 0, 0.5], ["N", "8i", 0.234, 0.234, 0.3748]], "relaxed_in": "r²SCAN", "starting_structure": "a calculated one from the Alexandria database"}, "ground_state": {"method": "r²SCAN", "program": "our DFT code", "energy_above_hull_meV_per_atom": 6, "magnetic_order": "none"}, "notes_on_the_results": {"notes": ["VASP then ran HSE06 on two of the defect's structures and on the perfect cell, with the atoms held. Those are the states that were stable in r²SCAN or might become so, and the hybrid hasn't tested any other charge. The valence-band top is the perfect cell's highest level, moved by r²SCAN's step from its k-point to the true top, and the gap of 3.0 eV is HSE06's by our DFT code.", "As the Fermi level rises through the gap, the defect's charge goes from +1 to 0. (+1/0) is shallow: no deeper state of its electron was found, and a hydrogen-like model with a calculated band mass of 0.19 free-electron masses binds it by roughly 0.026 eV. No negative state was found to be stable in the gap.", "Counting from the valence-band top, the study from r²SCAN's energies, in the same gap, has (+1/0) shallow, about 0.026 eV from the conduction-band bottom by a hydrogen-like model.", "At a charge of +1, it has 4 N at 1.88 Å, where Ga had 4 N at 1.95 Å.", "In HSE06 some of the charge is in a band at a charge of 0, so that state is left out.", "At a charge of −1 the extra electrons spread widely from each of the search's usual starting structures that settled in PBEsol, whose conduction band lies too low. So three distorted starting structures were relaxed again at a k-point where that band lies 1.04 eV higher. None gave a settled structure with those electrons localised in the gap. A DX centre isn't ruled out.", "These further numbers aren't settled. A state at a charge of 0 isn't counted, since some of the charge is in a band. If it is counted, then by HSE06's own states, at +1 and 0, (+1/0) lies 0.52 eV inside the conduction band. The energy of so spread an electron depends on the cell. At its one k-point, the perfect crystal's lowest empty level lies 0.95 eV above the conduction-band bottom, and the electron gains up to 0.14 eV by exchange with itself.", "A shallow level's depth isn't the hybrid's own, since the model takes its mass and permittivity from the study in r²SCAN. HSE06 often makes so wide a gap too narrow, by a few tenths of an eV or, in the widest, by over 2 eV, so levels may lie further from one edge or both than is given, and one just inside the true gap may be missed."]}, "run_times": {"this_property": ["Our DFT code, r²SCAN single point (8 atoms, 5×5×5 k-mesh): 7 s on 4 vCPUs (AMD EPYC).", "Our DFT code, HSE06 single point (8 atoms, 5×5×5 k-mesh): 13 s on 16 vCPUs (AMD EPYC).", "Our DFT code, r²SCAN single point with band energies (8 atoms, 245 k-points, bands at 4 k-points): 8 s on 4 vCPUs (AMD EPYC).", "Our DFT code, r²SCAN DFPT Γ-point phonons, permittivity and Born charges with their ground state (8 atoms, 147 k-points, further k-points of its own for the field's response): 83 s on 4 vCPUs (Intel Xeon Platinum 8488C).", "pydefect, finite-size charge corrections, 9 runs: 2 to 4 s each on 4 vCPUs, summing to 22 s.", "Its runs, timed or not, include those on the perfect crystal, and the semilocal search for the defect's structures."]}}